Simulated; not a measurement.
{"formula": "Rb2NpO4(O2)", "space_group": "Immm", "property": "magnetic ground state among collinear orders", "method": {"name": "r²SCAN", "program": "dft", "known_error": "On insulators without a U in our tests, it told rightly whether a magnet has a net moment or is an antiferromagnet in 124 of 135, missed measured ordered moments by 0.4 μB on average, and gave an order to 9 of 22 that really have none."}, "notes": ["The moments are spins alone, and a site's is that within a sphere whose radius is about 0.4 of its atom's shortest bond.", "A label such as O1 counts that element's sites, in the structure's order.", "The values with spin–orbit coupling rest on a further run, with no atom moved and the spins started along c. All the others leave it out.", "Where the moments lie on non-metals, the gap in r²SCAN can be far narrower than a hybrid functional's.", "With spin–orbit coupling a gap in r²SCAN is usually too narrow, so it needn't be nearer the real one than the gap without."], "caution": "Some of these results are doubtful; see the notes after them.", "structure": {"cell": {"a": 4.961, "b": 5.992, "c": 11.702}, "sites": [["Rb", "4i", 0, 0, 0.3348], ["Np", "2a", 0, 0, 0], ["O", "4h", 0, 0.3892, 0.5], ["O", "8l", 0, 0.2142, 0.1171]], "relaxed_in": "r²SCAN", "starting_structure": "a calculated one from the Alexandria database"}, "values": {"magnetic_order": "antiferromagnetic", "kind_of_order_is_decided_in_this_method": true, "net_moment_μB_per_formula_unit": 0.0, "site_moments_μB": {"O1": [0.32, -0.32]}, "with_spin_orbit": {"sizes_of_spin_moments_μB": {"O": {"from": 0.0, "to": 0.32}}}, "without_it_on_the_same_k_points": {"sizes_of_spin_moments_μB": {"O": {"from": 0.0, "to": 0.32}}}, "list_of_orders": [{"order": "the ground state's order (spins opposed in all of the O1–O1 pairs at 4.66 Å, all at 4.96 Å and half at 6.57 Å)", "energy_meV_per_magnetic_atom": -1.1}, {"order": "spins opposed in none of the O1–O1 pairs at 4.66 Å, all at 4.96 Å and half at 6.57 Å", "energy_meV_per_magnetic_atom": -1.1}, {"order": "spins opposed in all of the O1–O1 pairs at 4.66 Å, none at 4.96 Å and half at 6.57 Å", "energy_meV_per_magnetic_atom": 0.0}, {"order": "parallel spins", "energy_meV_per_magnetic_atom": 0}]}, "ground_state": {"method": "r²SCAN", "program": "dft", "energy_above_hull_meV_per_atom": 97}, "notes_on_the_results": {"notes": ["By their coarse meshes of k-points, the list's energies can be several meV off.", "Spins are parallel out to 1.33 Å, and opposed in all of the O1–O1 pairs at 4.66 Å and in all at 4.96 Å.", "This is the lowest state found from six collinear starts. The list's distances and energies, per magnetic atom, are from rougher runs with fewer k-points, on the structure relaxed from parallel spins. With the full k-points, and relaxed only where that promised a gain, this state lies 1.1 meV per magnetic atom below parallel spins. Relaxing this order promised next to no gain, so its structure is the one to which the parallel start relaxed. The list leaves out further states, from 0.0 up. The atoms that count as magnetic here are 1/3 of the O."]}}